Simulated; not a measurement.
{"formula": "Y2Au", "space_group": "Pnma", "property": "electron–phonon coupling and superconductivity", "method": {"name": "Harmonic phonons and their coupling to the electrons by linear response in PBEsol, with spin–orbit coupling, and then the isotropic Eliashberg equations, with an assumed μ* of 0.13, the conventional value (arXiv:cond-mat/9604124), which we take at the phonons' root mean square energy", "program": "dft", "known_error": "In our tests on 11 heavy superconductors it gave 0.4 to 3.4 times the measured transition temperatures, and typically 0.8 times."}, "notes": ["The mesh of phonons stands for a supercell 11 Å wide. The electrons' smearing of 0.4 eV, with which the phonons were calculated, can hide a weak charge-density wave. For the sums over the Fermi surface, the phonons and their coupling were interpolated onto a much denser mesh.", "Our own script gets the gap at 0 K, which is Δ and not 2Δ, from the isotropic transition by Mitrović's fit, the coherence length from that gap, and the penetration depth from λ and the plasma energy, as means over directions for a crystal without defects.", "It's in PBEsol since we don't run r²SCAN's linear response with spin–orbit coupling."], "caution": "Some of these results are doubtful; see the notes after them.", "values": {"electron_phonon_coupling_lambda": 0.45, "lambda_by_the_element_that_moves": {"Y": 0.27, "Au": 0.19}, "three_lowest_branches_share_of_lambda_percent": 14, "most_strongly_coupled_share_of_the_zone_that_gives_half_of_lambda_percent": 42, "superconducting_temperature_K": 0.43, "superconducting_temperature_at_other_mu_star_K": {"0.10": 0.84, "0.16": 0.19}, "superconducting_temperature_anisotropic_K": 0.52, "superconducting_temperature_by_mcmillans_formula_K": 0.51, "superconducting_temperature_by_allen_and_dynes_formula_K": 0.52, "superconducting_gap_meV": 0.066, "london_penetration_depth_nm": 110, "coherence_length_nm": 490, "sommerfeld_coefficient_with_phonon_enhancement_mJ_per_K2_per_mol_of_formula_units": 9.6, "states_of_both_spins_at_fermi_level_per_eV_per_atom": 0.94, "plasma_energy_eV": 2.2, "root_mean_square_fermi_speed_1e6_m_per_s": 0.23, "coupling_weighted_logarithmic_mean_phonon_energy_meV": 10, "coupling_weighted_root_mean_square_phonon_energy_meV": 13, "lambda_times_mean_square_phonon_energy_meV2": 72, "phonon_energy_below_which_half_of_lambda_lies_meV": 11, "highest_phonon_energy_meV": 22}, "structure": {"cell": {"a": 7.14, "b": 4.98, "c": 8.92}, "sites": [["Y", "4c", 0.012, 0.25, 0.1736], ["Y", "4c", 0.1462, 0.25, 0.5837], ["Au", "4c", 0.2427, 0.25, 0.9035]], "relaxed_in": "r²SCAN", "starting_structure": "a measured one from the Crystallography Open Database"}, "ground_state": {"method": "r²SCAN", "program": "dft", "energy_above_hull_meV_per_atom": 0, "magnetic_order": "none"}, "notes_on_the_results": {"notes": ["The values aren't for the structure given, but for the one to which it relaxes again in PBEsol without spin–orbit coupling, where its volume is 3.8% smaller.", "The density of states is averaged over much less than 0.1 eV, and a mean over that range differs from it.", "The anisotropic transition temperature is from equations that let the gap vary over the Fermi surface, and follow the density of states away from the Fermi level. At a quarter of that temperature, the middle 90% of the states at the Fermi level have gaps of 0.059 to 0.092 meV, a spread of 43% of their mean. With a transition under 1 K, that spread is unsure, and isn't among the values.", "With an eighth of the points on the mesh for the Fermi surface, λ comes out within 1%, and the transition within 0.1 K. The full mesh's density of states is within 3% of the converged one. The phonons' own mesh wasn't refined. At q = (0, 0, 0.5), q = (0, 0.5, 0.5), q = (0.5, 0, 0), q = (0.5, 0, 0.5), q = (0.5, 0.5, 0) and q = (0.5, 0.5, 0.5) in the reciprocal axes of the cell that is given, where a distortion would double the primitive cell, the phonons are merely interpolated, so an instability there could be missed."]}, "run_times": {"this_property": ["PBEsol single point, 2 runs (12 atoms): 7 s (36 k-points) and 16 s (280 k-points) on 4 vCPUs.", "PBEsol relaxation (12 atoms, 120 k-points, 6 steps): 7 s on 16 vCPUs (AMD EPYC).", "PBEsol+SOC DFPT electron–phonon coupling with its ground state, Boltzmann resistivity and Eliashberg equations (12 atoms, 108 k-points, 4-point q-mesh, 2,048-point fine k- and q-mesh): 10 h on 60 vCPUs (Intel Xeon).", "Together these used 606 vCPU-hours."]}}